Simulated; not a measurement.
{"reaction": "[Hf(OH)₂(H₂O)₆]²⁺ + C₆H₆O₂ ⇌ [Hf(C₆H₄O₂)(H₂O)₆]²⁺ + 2 H₂O", "what": "Exchange of hydroxide, oxide or water for C₆H₆O₂, to give Hf(IV) with 1 × catecholate, at a net charge of +2", "ligand": {"name": "catecholate", "as_a_neutral_molecule": "C₆H₆O₂", "SMILES_without_its_movable_protons,_and_with_its_donors_numbered": "[O-:1]c1ccccc1[O-:2]"}, "about": "An equilibrium in water at 25 °C and infinite dilution, of the sort that decides what wet etches, cleans and polishes dissolve and keep in solution. A complex here has one central atom, and is given in its lowest form found, with whatever number of bound waters that has. Ions and ligands are crossed to fill series, so many of these species would really precipitate, polymerise or react further, or form too slowly to be seen, and none of that is considered.", "series": ["Exchange of hydroxide, oxide or water for C₆H₆O₂, to give M(IV) with 1 × catecholate, at a net charge of +2", "Exchange of hydroxide, oxide or water for L, with a charge of 0, to give Hf(IV) with 1 × L, at a net charge of +2", "Exchange of hydroxide, oxide or water for C₆H₆O₂, to give Hf(IV) with n × catecholate, at a net charge of +2", "Exchange of hydroxide, oxide or water for C₆H₆O₂, to give Hf(IV) with 1 × catecholate, at a net charge of q"], "method": {"solvent": "There are two models of the water, both inside a continuum. The fuller one gives each solute 12 explicit outer waters, beyond any that are bound to its centre. The other has no outer waters. The continuum has no hydrogen bonds, and hydrates small or highly charged ions too weakly, so without outer waters a reaction that neutralises charge is often too favourable by many powers of ten.", "structures": "The learned potential OrbMol-v2, with a cheap continuum and corrections from DFT, searched the number of bound waters, the donors, the protons' places, the shape and the conformation. The lowest forms were then relaxed in B3LYP-D4 by PySCF, in C-PCM water with SMD's radii, with def2-SVP on H to F, def2-TZVP on heavier atoms (less the main groups' f functions), and diffuse functions on N, chalcogens and halogens. They were ranked by their free energy in ωB97M-V, the main method, less 8 kJ/mol for each bound water, which is our estimate of its gain from outer waters. The lowest was given outer waters, as were any close second and any likely form with one or two more bound waters, which may last only among outer ones. The lowest of those was then taken, by that method and the potential's vibrations, or by DFT's own where those were in doubt. It's used in every method. The model with no outer waters uses the form from which that cluster was begun, which needn't be its own lowest. Except under its clusters, a species is described below as it is with no outer waters.", "outer_waters": "The learned potential searched about 250 arrangements of the outer waters on that form, and B3LYP-D4 relaxed the whole of the likeliest cluster in which the solute keeps its protons and ligands. Its vibrations are from one-sided differences of DFT's forces, less the potential's estimate of their anharmonic error. A solute X has the chemical potential of X(H₂O)₁₂, less that of (H₂O)₁₂ at a twelfth of the liquid's concentration. One minimum so stands for the liquid's many arrangements. Bound waters may come off as it relaxes, which leaves more than 12 outer ones, and those further ones are subtracted at water's own chemical potential. The solute's conformation isn't searched again among the waters, so it may keep an inner hydrogen bond that they would really open. A free ligand, or an ion with only water's ligands, usually has the mean of two or three independent searches. Any CCSD(T) value with outer waters is ωB97M-V's, plus what CCSD(T) changes in the reaction without them, in which each proton is for this counted as H₃O⁺ less H₂O. There is none if a species has another form among the waters.", "free_energies": "All methods share the terms for nuclear motion: a rigid rotor with B3LYP-D4's unscaled harmonic vibrations, from differences of its forces, with Grimme's free-rotor entropy for modes under about 100 cm⁻¹. Small imaginary wavenumbers, which waters' nearly free turns often give, count as real. The terms include the spin's multiplicity and the symmetry number, which for a complex and its clusters is that of its donors on the nearest ideal polyhedron, halved if it's chiral and its ligand isn't. A linear complex has the whole molecule's, if that is larger. Other forms, conformers and orbital degeneracy aren't counted. Solutes are at 1 mol/L, and water is the pure liquid.", "stand_ins": "So it searched again, with a closed-shell element standing in for the centre, for the outer waters of [Hf(OH)₂(H₂O)₆]²⁺, and for the outer waters of [Hf(C₆H₄O₂)(H₂O)₆]²⁺. DFT relaxed both results with the real element, and the second was taken if it was clearly lower or a new form.", "energies": "Final energies are single points by PySCF, in the def2-TZVPD basis with density fitting, in SMD's continuum of water at 25 °C, with SMD18's radii for Br and I and at least 2 Å for each metal. Elements past Kr have def2's scalar-relativistic core potentials, and there is no other relativity, no spin–orbit coupling and no counterpoise correction. The second continuum is C-PCM, with 1.2 times the van der Waals radii (1.32 Å for H, and at least 2.4 Å for metals) and no surface tensions. The values in a vacuum are on the same structures. There most ions with two or more negative charges don't bind their last electrons, which only the basis holds in.", "water": "With outer waters, a water molecule's chemical potential is the step from (H₂O)₁₂ to (H₂O)₁₃, by the means of about 16 searches of each. Without them, it's that of one molecule in the continuum, at 55.34 mol/L.", "properties": "Charges, spins and Wiberg's bond orders are of ωB97M-V's orbitals in SMD, in intrinsic atomic orbitals that are built on the free atoms' Hartree–Fock orbitals. The frontier levels are that calculation's too, where the lowest empty one is often a diffuse state, and the dipole is about the centre of mass.", "tests": "Of 464 species that were searched again with twice the starts, 13 came out over 14 kJ/mol lower with outer waters, which is 2.5 powers of ten in a constant, and 13 as much higher. The largest fall was 25 kJ/mol. Of 925 searches of outer waters on ions that had several, 1 ended over 25 kJ/mol above their middle one, or the lower of two. Such a stray is left out, but wouldn't be noticed in a complex with a ligand, which nearly always has only one. In 189 reactions with no outer waters, ωB97M-V/def2-QZVPPD was 2.9 kJ/mol from the main method on average (4.2% of their free energies' mean size). In 189 reactions with no outer waters, ωB97M-V by Psi4 was 0.9 kJ/mol from the main method on average (1.3% of their free energies' mean size).", "runs": "The runs below include those on rival forms, whose warnings needn't apply to the forms that are used."}, "results": [{"model": "with 12 outer waters", "equation": "[Hf(OH)₂(H₂O)₆]²⁺ + C₆H₆O₂ ⇌ [Hf(C₆H₄O₂)(H₂O)₆]²⁺ + 2 H₂O", "known_error": "We found too few measured constants of this sort to check it. As a rough guide, this is the check of our binding constants. Against 553 binding constants that were measured, or follow from measured constants, ωB97M-V's values with 12 outer waters were 2.5 powers of ten off on average (50% of their mean size), with a mean error of +1.8.", "scatter": "Independent searches of one solute's outer waters scatter by about 6 kJ/mol, which here is a standard deviation of about 1.4 in the value.", "log₁₀ K of exchange": {"ωB97M-V": 5.3, "PBE0-D3(BJ)": 7.0, "r²SCAN-D4": 5.4}, "agreement": "The 3 methods agree in sign, and span 1.7, or 32% of ωB97M-V's value. They share the structures and the model of the water, whose errors aren't in that spread."}, {"model": "with no outer waters", "equation": "[Hf(OH)₂(H₂O)₆]²⁺ + C₆H₆O₂ ⇌ [Hf(C₆H₄O₂)(H₂O)₆]²⁺ + 2 H₂O", "known_error": "We found too few measured constants of this sort to check it. As a rough guide, this is the check of our binding constants. Against 553 binding constants that were measured, or follow from measured constants, ωB97M-V's values with no outer waters were 9.3 powers of ten off on average (185% of their mean size), with a mean error of +9.3.", "log₁₀ K of exchange": {"ωB97M-V": 4.8, "PBE0-D3(BJ)": 5.4, "r²SCAN-D4": 4.8, "LC-ωPBE-D3(BJ)": 5.5}, "agreement": "The 4 methods agree in sign, and span 0.7, or 15% of ωB97M-V's value. They share the structures and the model of the water, whose errors aren't in that spread.", "in_another_continuum": {"ωB97M-V in C-PCM": 3.7}}], "free_energy's_parts_kJ_per_mol": {"ωB97M-V energy in a vacuum": 6.4, "ωB97M-V SMD solvation": -26.2, "B3LYP-D4 nuclear motion, with spin and symmetry": -7.8, "total with no outer waters": -27.6, "ωB97M-V change to the model with outer waters": -2.5, "total with 12 outer waters": -30.1}, "species": [{"species": "[Hf(OH)₂(H₂O)₆]²⁺", "spin": "singlet", "coordination_number": 8, "shape": "dodecahedral", "bonds_to_the_centre": [{"donor": "OH", "B3LYP-D4_lengths_Å": [2.014, 2.015], "ωB97M-V_bond_orders": [0.83, 0.83]}, {"donor": "H₂O", "B3LYP-D4_lengths_Å": [2.299, 2.301, 2.313, 2.314, 2.368, 2.37], "ωB97M-V_bond_orders": [0.34, 0.34, 0.34, 0.34, 0.3, 0.3]}], "ωB97M-V_charges_e": {"Hf": 1.75, "H₂O, on average": 0.2, "OH, on average": -0.47}, "most_positive_proton": {"on": "O", "ωB97M-V_charge_e": 0.444, "B3LYP-D4_bond_length_Å": 0.971}, "ωB97M-V_levels_eV": {"highest filled": -10.858, "lowest empty": 0.367}, "ωB97M-V_dipole_D": 13.22, "ωB97M-V_SMD_solvation_energy_kJ_per_mol": -984.5, "B3LYP-D4_zero_point_energy_kJ_per_mol": 460.3, "symmetry_number": 1.0, "searched": {"relaxations by the learned potential": 264, "constitutions ranked by DFT": 10, "forms that DFT began to relax": 6}, "other_forms": [{"form": "[Hf(OH)₂(H₂O)₅]²⁺", "spin": "singlet", "shape": "pentagonal bipyramidal", "donors": {"H₂O": 5, "OH": 2}, "free_energy_above_it_with_no_outer_waters_kJ_per_mol": {"ωB97M-V": -10.1, "PBE0-D3(BJ)": -17.0, "r²SCAN-D4": -9.5, "LC-ωPBE-D3(BJ)": -16.7}}, {"form": "[Hf(OH)₂(H₂O)₄]²⁺", "spin": "singlet", "shape": "octahedral", "donors": {"OH": 2, "H₂O": 4}, "free_energy_above_it_with_no_outer_waters_kJ_per_mol": {"ωB97M-V": -8.2, "PBE0-D3(BJ)": -18.9, "r²SCAN-D4": -3.6, "LC-ωPBE-D3(BJ)": -21.2}}], "forms_compared_with_outer_waters": {"about": "Each is from its own search, and as DFT left it. Their free energies are by ωB97M-V and the learned potential's vibrations, and are unsure by about 10 kJ/mol. ", "forms": [{"form": "[Hf(OH)₂(H₂O)₆]²⁺", "spin": "singlet", "shape": "dodecahedral", "donors": {"H₂O": 6, "OH": 2}, "free_energy_kJ_per_mol": 0}, {"form": "[Hf(OH)₂(H₂O)₅]²⁺", "spin": "singlet", "shape": "capped trigonal prismatic", "donors": {"H₂O": 5, "OH": 2}, "free_energy_kJ_per_mol": 2}]}, "its_clusters_with_outer_waters": [{"hydrogen_bonds_given_to_the_outer_waters": 8, "hydrogen_bonds_taken_from_them": 2, "ωB97M-V_charge_on_them_e": 0.48, "B3LYP-D4_bonds_to_the_centre_Å": {"OH": [2.056, 2.064], "H₂O": [2.227, 2.276, 2.305, 2.316, 2.347, 2.364]}, "ωB97M-V_chemical_potential_less_that_with_no_outer_waters_kJ_per_mol": -42.9}, {"hydrogen_bonds_given_to_the_outer_waters": 10, "hydrogen_bonds_taken_from_them": 3, "ωB97M-V_charge_on_them_e": 0.54, "B3LYP-D4_bonds_to_the_centre_Å": {"OH": [2.065, 2.069], "H₂O": [2.242, 2.246, 2.3, 2.319, 2.34, 2.371]}, "ωB97M-V_chemical_potential_less_that_with_no_outer_waters_kJ_per_mol": -46.0}]}, {"species": "C₆H₆O₂", "spin": "singlet", "the_ligands'_movable_protons_are_on": {"phenolic O": 2}, "most_positive_proton": {"on": "O", "ωB97M-V_charge_e": 0.426, "B3LYP-D4_bond_length_Å": 0.97}, "ωB97M-V_most_negative_donor's_charge_e": -0.57, "ωB97M-V_levels_eV": {"highest filled": -8.312, "lowest empty": 1.026}, "ωB97M-V_dipole_D": 3.54, "ωB97M-V_SMD_solvation_energy_kJ_per_mol": -33.1, "B3LYP-D4_zero_point_energy_kJ_per_mol": 284.4, "symmetry_number": 1, "searched": {"relaxations by the learned potential": 132, "constitutions ranked by DFT": 1, "forms that DFT began to relax": 2}, "its_clusters_with_outer_waters": [{"hydrogen_bonds_given_to_the_outer_waters": 2, "hydrogen_bonds_taken_from_them": 3, "ωB97M-V_charge_on_them_e": 0.05, "ωB97M-V_chemical_potential_less_that_with_no_outer_waters_kJ_per_mol": 5.6}, {"hydrogen_bonds_given_to_the_outer_waters": 2, "hydrogen_bonds_taken_from_them": 3, "ωB97M-V_charge_on_them_e": 0.03, "ωB97M-V_chemical_potential_less_that_with_no_outer_waters_kJ_per_mol": 10.7}, {"hydrogen_bonds_given_to_the_outer_waters": 2, "hydrogen_bonds_taken_from_them": 3, "ωB97M-V_charge_on_them_e": 0.04, "ωB97M-V_chemical_potential_less_that_with_no_outer_waters_kJ_per_mol": 4.7}]}, {"species": "[Hf(C₆H₄O₂)(H₂O)₆]²⁺", "spin": "singlet", "coordination_number": 8, "shape": "dodecahedral", "bonds_to_the_centre": [{"donor": "phenolic O of C₆H₄O₂", "B3LYP-D4_lengths_Å": [2.058, 2.087], "ωB97M-V_bond_orders": [0.72, 0.66]}, {"donor": "H₂O", "B3LYP-D4_lengths_Å": [2.251, 2.256, 2.298, 2.307, 2.309, 2.324], "ωB97M-V_bond_orders": [0.39, 0.39, 0.35, 0.35, 0.34, 0.33]}], "ωB97M-V_charges_e": {"Hf": 1.78, "C₆H₄O₂": -1.08, "H₂O, on average": 0.22}, "most_positive_proton": {"on": "O", "ωB97M-V_charge_e": 0.448, "B3LYP-D4_bond_length_Å": 0.972}, "ωB97M-V_levels_eV": {"highest filled": -7.919, "lowest empty": 0.359}, "ωB97M-V_dipole_D": 23.93, "ωB97M-V_SMD_solvation_energy_kJ_per_mol": -982.2, "B3LYP-D4_zero_point_energy_kJ_per_mol": 621.5, "symmetry_number": 1, "searched": {"relaxations by the learned potential": 352, "constitutions ranked by DFT": 42, "forms that DFT began to relax": 11}, "other_forms": [{"form": "[Hf(C₆H₄O₂)(H₂O)₅]²⁺", "spin": "singlet", "shape": "capped trigonal prismatic", "donors": {"phenolic O of C₆H₄O₂": 2, "H₂O": 5}, "free_energy_above_it_with_no_outer_waters_kJ_per_mol": {"ωB97M-V": 1.5, "PBE0-D3(BJ)": -4.4, "r²SCAN-D4": 3.3, "LC-ωPBE-D3(BJ)": -5.0}}, {"form": "[Hf(C₆H₅O₂)(OH)(H₂O)₅]²⁺", "spin": "singlet", "shape": "dodecahedral", "donors": {"phenolic O of C₆H₅O₂": 1, "phenolic OH of C₆H₅O₂": 1, "H₂O": 5, "OH": 1}, "the_ligands'_movable_protons_are_on": {"phenolic O, bound to the centre": 1}, "free_energy_above_it_with_no_outer_waters_kJ_per_mol": {"ωB97M-V": 9.6, "PBE0-D3(BJ)": 11.8, "r²SCAN-D4": 13.7, "LC-ωPBE-D3(BJ)": 8.2}}], "B3LYP-D4_harmonic_wavenumbers_cm⁻¹": "26 45 74 96 105 134 144 146 166 170 173 185 203 208 220 229 242 252 255 256 261 273 288 300 311 317 326 340 347 352 368 396 402 426 443 466 530 566 580 582 612 616 619 630 640 644 680 762 765 833 876 880 952 994 1034 1106 1145 1219 1284 1290 1377 1481 1513 1554 1574 1576 1577 1585 1592 1631 1634 3172 3181 3188 3196 3726 3730 3737 3738 3739 3742 3805 3807 3810 3817 3819 3820", "B3LYP-D4_atoms_Å": "Hf 0.000 0.000 0.000; O 0.636 0.760 -1.803; C 0.073 0.294 -2.940; C 0.434 0.674 -4.232; C -0.242 0.102 -5.323; C -1.262 -0.834 -5.115; C -1.628 -1.217 -3.814; C -0.959 -0.650 -2.728; O -1.205 -0.923 -1.431; H 1.233 1.405 -4.379; H 0.035 0.392 -6.339; H -1.780 -1.274 -5.971; H -2.423 -1.947 -3.641; O 2.270 0.324 0.269; O 0.341 0.008 2.273; O -1.289 -1.624 1.050; O 0.287 2.209 0.603; O 1.118 -1.932 -0.284; O -1.979 1.039 0.303; H 2.646 0.686 1.088; H 2.719 0.767 -0.471; H 0.874 0.703 2.693; H 0.531 -0.817 2.750; H -1.818 -1.359 1.821; H -1.911 -2.018 0.414; H 1.188 2.568 0.538; H -0.290 2.856 0.164; H 1.949 -2.077 0.200; H 0.639 -2.777 -0.306; H -2.765 0.528 0.046; H -2.186 1.465 1.153", "forms_compared_with_outer_waters": {"about": "Each is from its own search, and as DFT left it. Their free energies are by ωB97M-V and B3LYP-D4's vibrations, since the learned potential's were in doubt here.", "forms": [{"form": "[Hf(C₆H₄O₂)(H₂O)₆]²⁺", "spin": "singlet", "shape": "dodecahedral", "donors": {"phenolic O of C₆H₄O₂": 2, "H₂O": 6}, "free_energy_kJ_per_mol": 0}, {"form": "[Hf(C₆H₅O₂)(OH)(H₂O)₅]²⁺", "spin": "singlet", "shape": "dodecahedral", "donors": {"phenolic O of C₆H₅O₂": 1, "phenolic OH of C₆H₅O₂": 1, "H₂O": 5, "OH": 1}, "the_ligands'_movable_protons_are_on": {"phenolic O, bound to the centre": 1}, "free_energy_kJ_per_mol": 10}]}, "its_clusters_with_outer_waters": [{"hydrogen_bonds_given_to_the_outer_waters": 9, "hydrogen_bonds_taken_from_them": 2, "ωB97M-V_charge_on_them_e": 0.59, "B3LYP-D4_bonds_to_the_centre_Å": {"phenolic O of C₆H₄O₂": [2.109, 2.14], "H₂O": [2.205, 2.25, 2.257, 2.272, 2.28, 2.329]}, "ωB97M-V_chemical_potential_less_that_with_no_outer_waters_kJ_per_mol": -58.1}], "the_first_cluster's_B3LYP-D4_atoms_Å": "Hf 0.000 0.000 0.000; O 0.570 0.808 -1.863; C -0.080 0.430 -2.983; C 0.212 0.881 -4.270; C -0.553 0.405 -5.349; C -1.591 -0.507 -5.134; C -1.886 -0.961 -3.837; C -1.127 -0.491 -2.764; O -1.303 -0.841 -1.474; H 1.025 1.595 -4.424; H -0.332 0.754 -6.361; H -2.182 -0.871 -5.978; H -2.696 -1.672 -3.659; O 2.319 0.186 0.096; O 0.587 -0.055 2.171; O -1.432 -1.361 1.138; O 0.529 2.142 0.541; O 0.909 -1.997 -0.223; O -1.862 1.251 0.247; H 2.636 0.362 0.996; H 2.727 0.867 -0.495; H 0.566 0.723 2.781; H 0.607 -0.893 2.705; H -1.849 -1.033 1.985; H -2.115 -1.871 0.654; H 1.315 2.391 1.100; H -0.144 2.827 0.667; H 1.672 -2.237 0.380; H 0.320 -2.798 -0.251; H -2.671 0.776 0.001; H -2.013 1.630 1.170; O -2.590 -0.457 3.357; H -2.466 0.517 3.242; H -2.076 -0.690 4.145; O -0.643 -4.203 -0.145; H -0.402 -4.962 -0.698; H -1.533 -3.903 -0.452; O 2.594 3.002 2.000; H 3.278 2.337 2.176; H 2.955 3.560 1.260; O 0.839 -2.391 3.441; H 0.976 -2.457 4.397; H 0.205 -3.119 3.194; O 2.899 2.074 -1.766; H 3.475 1.851 -2.512; H 1.994 1.729 -1.998; O 0.504 2.195 3.693; H 0.682 2.170 4.646; H 1.242 2.696 3.287; O 3.445 4.281 -0.218; H 3.210 3.565 -0.857; H 2.905 5.043 -0.477; O -2.083 2.148 2.704; H -1.188 2.312 3.078; H -2.644 2.930 2.928; O -0.757 -4.399 2.615; H -1.690 -4.283 2.851; H -0.740 -4.377 1.629; O -2.871 -2.802 -0.724; H -3.789 -2.827 -1.030; H -2.413 -2.055 -1.201; O 2.769 -2.766 1.514; H 3.506 -2.145 1.612; H 2.211 -2.638 2.318; O -3.733 4.248 3.281; H -3.483 5.081 2.851; H -3.771 4.463 4.226"}], "run_times": ["a search by a learned potential (OrbMol-v2, with a cheap continuum), with single points by B3LYP-D4 in C-PCM water in PySCF, 3 runs (3 to 23 atoms): 18 to 233 s each on 8 vCPUs (AMD EPYC).", "relaxation of the likeliest forms by B3LYP-D4 in C-PCM water, in PySCF (23 atoms): 755 s on 8 vCPUs (AMD EPYC).", "a search by a learned potential (OrbMol-v2, with a cheap continuum), with single points and forces by B3LYP-D4 in C-PCM water in PySCF, 3 runs (26 to 37 atoms): 287 to 1,687 s each on 8 vCPUs (AMD EPYC, Intel Xeon).", "relaxation of the likeliest forms by B3LYP-D4 in C-PCM water, in PySCF, 2 runs (3 to 14 atoms): 17 to 51 s each on 4 vCPUs (AMD EPYC).", "vibrations by B3LYP-D4 in C-PCM water, in PySCF, 2 runs (3 to 14 atoms): 5 to 352 s each on 4 vCPUs (AMD EPYC).", "def2-TZVPD single points in PySCF, in four functionals in SMD water, and in ωB97M-V also in C-PCM and a vacuum, 7 runs (3 to 23 atoms): 11 to 633 s each on 4 vCPUs (AMD EPYC).", "vibrations by B3LYP-D4 in C-PCM water, in PySCF, 6 runs (17 to 31 atoms): 295 to 1,845 s each on 16 vCPUs (AMD EPYC, Intel Xeon).", "a search of outer waters by a learned potential (OrbMol-v2, with a cheap continuum), 9 runs (50 to 67 atoms): 940 to 1,771 s each on 32 vCPUs (AMD EPYC, Intel Xeon).", "relaxation with outer waters by B3LYP-D4 in C-PCM water, in PySCF, 11 runs (50 to 59 atoms): 470 to 1,274 s each on 16 vCPUs (AMD EPYC, Intel Xeon).", "a search of outer waters by a learned potential (OrbMol-v2, with a cheap continuum), with a closed-shell stand-in for the centre, 6 runs (56 to 67 atoms): 1,150 to 2,986 s each on 32 vCPUs (AMD EPYC, Intel Xeon).", "def2-TZVPD single points in PySCF, in three functionals in SMD water, 5 runs (50 to 56 atoms): 753 to 1,495 s each on 16 vCPUs (AMD EPYC, Intel Xeon).", "def2-TZVPD single points in PySCF, in three functionals in SMD water, 4 runs (59 to 67 atoms): 909 to 1,576 s each on 32 vCPUs (AMD EPYC, Intel Xeon).", "vibrations with outer waters by B3LYP-D4 in C-PCM water, in PySCF, 20 runs (50 to 67 atoms): 1,084 to 7,202 s each on 32 vCPUs (AMD EPYC, Intel Xeon).", "relaxation of the likeliest forms by B3LYP-D4 in C-PCM water, in PySCF, 2 runs (34 atoms): 442 to 1,130 s each on 16 vCPUs (AMD EPYC).", "def2-TZVPD single points in PySCF, in four functionals in SMD water, and in ωB97M-V also in C-PCM and a vacuum, 5 runs (28 to 34 atoms): 913 to 1,209 s each on 8 vCPUs (AMD EPYC, Intel Xeon).", "relaxation with outer waters by B3LYP-D4 in C-PCM water, in PySCF, 4 runs (67 atoms): 1,054 to 1,699 s each on 32 vCPUs (AMD EPYC, Intel Xeon)."]}